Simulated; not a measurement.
{"formula": "Rb2Tl2PtO6", "space_group": "C2/m", "property": "spin–orbit splittings at the band edges", "method": {"name": "r²SCAN with spin–orbit coupling", "program": "dft", "known_error": "In our tests on 11 semiconductors with no atom heavier than tellurium, r²SCAN's split-off energies were typically 5% under the measured ones (in Carrier and Wei, arXiv:cond-mat/0403409), while its gaps are usually too narrow, and its spin splittings have had only one test against measurement (Sakano et al., arXiv:1205.3005)."}, "notes": ["The bands, and so the gap, were made self-consistent with spin–orbit coupling, with no atom moved.", "The crystal has an inversion, which with time reversal keeps every level twofold, so no band's spins are split.", "Coordinates of k are in the reciprocal axes of the conventional cell.", "The remaining notes are on the crystal's structure and ground state.", "In our tests on compounds of Rh, Ir, Pd, Pt or Au with oxygen or a halogen, the gap in r²SCAN was typically 30 to 50% narrower than HSE06's, which may itself be too wide."], "values": {"r²SCAN_gap_without_the_coupling_eV": 1.48, "r²SCAN_gap_with_the_coupling_eV": 1.42, "valence_top_at": "zone-boundary point k = (0, 1, 0.5)", "conduction_bottom_at": "Γ", "valence_spin_splitting_meV": 0, "valence_spin_splitting_coefficient_α_eV_Å": 0, "conduction_spin_splitting_meV": 0, "conduction_spin_splitting_coefficient_α_eV_Å": 0}, "structure": {"cell": {"a": 5.859, "b": 9.963, "c": 6.724, "beta": 107.17}, "sites": [["Rb", "4g", 0, 0.1701, 0], ["Tl", "4h", 0, 0.3349, 0.5], ["Pt", "2c", 0, 0, 0.5], ["O", "4i", 0.2352, 0, 0.3332], ["O", "8j", 0.204, 0.1483, 0.6684]], "relaxed_in": "r²SCAN", "starting_structure": "a guess, made by putting other elements into another crystal's structure, and relaxing or resizing it with learned potentials"}, "ground_state": {"method": "r²SCAN", "program": "dft", "energy_above_hull_meV_per_atom": 0, "magnetic_order": "none"}, "notes_on_the_results": {"notes": ["Without the coupling, neither edge is a threefold level that lies clear of the other bands, so no split-off energy is given."]}, "run_times": {"this_property": ["r²SCAN+SOC single point with band energies (11 atoms, 48 k-points, with a search for the band edges over many further k-points): 5 s on 16 vCPUs (AMD EPYC)."]}}